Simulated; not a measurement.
{"formula": "SmFeO3", "space_group": "Pnma", "property": "relaxed structure and ground state", "method": {"name": "r²SCAN", "program": "our DFT code", "in_general": "The crystal is relaxed with density functional theory in our DFT code, a plane-wave PAW code, using r²SCAN, a meta-GGA functional, with spin. DFT starts from a learned potential's guess (PET-MAD or PET-OMat) where that lies near the starting structure, and from the starting structure too where the guess goes far. A few collinear magnetic orders are tried wherever a moment survives, and the relaxation keeps the starting symmetry unless such an order lowers it. All this is at 0 K, for perfectly ordered crystals, without zero-point energy, spin–orbit coupling, a Hubbard U or long-range dispersion forces.", "caveats": ["Sm's empty 4f level may really lie below the conduction band, and narrow the gap.", "Holding 4f in the core leaves false steps in formation energy. Beyond La's own error against measurement, our sesquioxides in plain r²SCAN are bound too weakly by 0.4 eV for each Pr, 0.25 for Nd and 0.1 for Sm, and too strongly by up to 0.1 for Tb to Er and 0.2 for Tm.", "The steps are smaller in alloys. The energy above competing phases mostly cancels these steps. A frozen 4f shell overstates the lanthanides' contraction. In our r²SCAN tests against measured cells, insulators' volumes were typically 2% too large with Pr or Nd and 1 to 2% too small with Dy to Tm, against 0.5% too large with Y, La or Lu.", "Our PAW files hold the 4f electrons of Sm in the core, as those of a trivalent ion, so its 4f moments and levels are left out unless a method treats that shell by name."]}, "notes": ["Sm is calculated as trivalent, with its 4f electrons held in the core, so their moment and levels are left out. Its PAW file is pslibrary's, regenerated by Quantum ESPRESSO 7.5's atomic code with an added f projector that was set by agreement with VASP.", "Holding 4f in the core leaves false steps in formation energy. Beyond La's own error against measurement, our sesquioxides in plain r²SCAN are bound too weakly by 0.4 eV for each Pr, 0.25 for Nd and 0.1 for Sm, and too strongly by up to 0.1 for Tb to Er and 0.2 for Tm. Gd's and Lu's, with 4f in the valence, are 0.15 and 0.2 too weak on that scale. The steps are smaller in alloys. The energy above competing phases mostly cancels these steps. A frozen 4f shell overstates the lanthanides' contraction. In our r²SCAN tests against measured cells, insulators' volumes were typically 2% too large with Pr or Nd and 1 to 2% too small with Dy to Tm, against 0.5% too large with Y, La or Lu. Sm's empty 4f level may really lie below the conduction band, and narrow the gap."], "values": {"volume_Å3_per_atom": 11.61, "density_g_per_cm3": 7.27, "band_gap_eV": 1.66, "least_direct_gap_eV": 1.66, "magnetic_order_without_4f_moments": "antiferromagnetic", "net_spin_moment_without_4f_moments_μB_per_formula_unit": 0.0, "largest_atomic_spin_moment_without_4f_moments_μB": 3.8}, "structure": {"cell": {"a": 5.624, "b": 7.69, "c": 5.369}, "sites": [["Sm", "4c", 0.0622, 0.25, 0.5158], ["Fe", "4a", 0, 0, 0], ["O", "4c", 0.4708, 0.25, 0.4036], ["O", "8d", 0.2009, 0.5505, 0.3]], "relaxed_in": "r²SCAN", "starting_structure": "a measured one from the Crystallography Open Database", "before_relaxation": {"space_group": "Pnma", "cell": {"a": 5.592, "b": 7.706, "c": 5.398}, "sites": [["Sm", "4c", 0.0555, 0.25, 0.5147], ["Fe", "4a", 0, 0, 0], ["O", "4c", 0.474, 0.25, 0.408], ["O", "8d", 0.199, 0.545, 0.303]]}}, "measured": ["Measured at an unlisted temperature: a = 5.592 Å, b = 7.706 Å and c = 5.398 Å (Sangaletti et al., Journal of the European Ceramic Society 21, 719, 2001; COD 1526441). The relaxed volume is 0.2% smaller. In the measured cell, the relaxed fractional coordinates put every atom within 0.05 Å of its measured place."], "notes_on_the_results": {"notes": ["Relaxed SmFeO₃: space group Pnma, 20 atoms in the primitive cell, 11.61 Å³ per atom, 7.27 g/cm³", "Neighbours: Sm has 8 O at 2.31 to 2.70 Å [1 more O at 3.16 Å]. Fe has 6 O (2 at 2.00, 2 at 2.01 and 2 at 2.03 Å) [FeO₆ octahedron]. O1 has 2 Fe at 2.00 Å (148° apart) and 2 Sm at 2.31 and 2.38 Å. O2 has 2 Fe at 2.01 and 2.03 Å (149° apart) and 3 Sm (1 at 2.35, 1 at 2.54 and 1 at 2.70 Å). The shortest Sm–Fe distance is 3.13 Å, Sm–Sm 3.77 Å and Fe–Fe 3.85 Å.", "Formation energy: −2.784 eV per atom, from rhombohedral Sm (space group R-3m), ferromagnetic bcc Fe (space group Im-3m) and O₂ molecules.", "Magnetism: antiferromagnetic, with no net moment. Spins are opposed in all of the Fe–Fe pairs at 3.85 Å and in all at 3.89 Å. The spins form alternating (110) layers, 2.3 Å apart. The pairs that O bridges at over 140° are Fe–O–Fe at 3.85 Å (148°) and 3.89 Å (149°), all opposed. The moments within atomic spheres, whose radii are about 0.4 of each atom's shortest bond and so grow with it, are Fe ±3.80 μB. Sm's 4f moment is left out, since its 4f electrons are held in the core.", "This is the lowest state found from 18 collinear starts. On the structure relaxed from parallel spins, rougher runs with fewer k-points give the states these energies in meV per Fe, by the share of Fe–Fe pairs that are opposed: this order (all at 3.86 Å, all at 3.90 Å and none at 5.39 Å), −280; half at 3.86 Å, all at 3.90 Å and none at 5.39 Å, −242; all at 3.86 Å, half at 3.90 Å and none at 5.39 Å, −202; none at 3.86 Å, all at 3.90 Å and none at 5.39 Å, −200; parallel, 0. With each relaxed and with the full k-points, this state lies 290 meV per Fe below parallel spins. The list leaves out further states, from −200 up.", "Band gap (r²SCAN): 1.66 eV, direct, at the zone-boundary point k = (0, 0.5, 0.5). Here k is in the reciprocal axes of the conventional cell."]}, "run_times": {"this_calculation": ["Our DFT code, r²SCAN single point, 21 runs: from 10 s (20 atoms, 72 k-points, light settings) to 4.1 min (40 atoms, 36 k-points, spin-polarised, light settings) on 4 vCPUs, summing to 23 min.", "Our DFT code, r²SCAN single point, 3 runs (spin-polarised, light settings): from 7 s (20 atoms, 72 k-points) to 26 s (40 atoms, 32 k-points) on 16 vCPUs, summing to 45 s.", "Our DFT code, r²SCAN relaxation (20 atoms, 90 k-points, spin-polarised, 5 steps): 4 s on one H100 GPU.", "Our DFT code, r²SCAN relaxation (20 atoms, 36 k-points, spin-polarised, 6 steps): 35 s on 4 vCPUs (Intel Xeon Platinum 8259CL).", "Our DFT code, r²SCAN single point with band energies (20 atoms, 180 k-points, bands at 102 k-points, spin-polarised): 4 s on one H100 GPU.", "Our DFT code, r²SCAN single point with band energies (20 atoms, 180 k-points, bands at 20 k-points, spin-polarised): 15 s on 16 vCPUs (AMD EPYC).", "Together these used 1.8 vCPU-hours and 7 s of an H100."]}}